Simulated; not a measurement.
{"formula": "Zr2Pd9In", "space_group": "P4/mmm", "property": "relaxed structure and formation energy", "method": {"name": "r²SCAN", "program": "dft", "known_error": "On alloys and other crystals with few anions or none in our tests, it missed measured formation enthalpies by 0.05 eV per atom and volumes by 1.5% on average. Its competing phases and elements may have used any of our builds. Put on one zero, their energies agreed within 0.13 meV per atom in nine of ten, but about one magnetic run in fifty ended in another state."}, "notes": ["A learned potential took the relaxation's first steps, and DFT finished it. No distortion of lower symmetry was looked for, except any that an order of spins or orbitals brings, so the crystal may be unstable against one.", "The hull is built from a list of measured and predicted phases of these elements, in the same method. Most of those were relaxed by a learned potential and then loosely by DFT, which in a few left the potential's cell as it was.", "In our tests the cohesive energies of 22 transition metals missed by 0.4 eV per atom on average, and a compound carries its elements' errors in proportion.", "The states at the Fermi level are averaged over about 0.1 eV.", "A label such as Pd1 counts that element's sites, in the structure's order.", "The formation energy is relative to ω-Zr (lower in r²SCAN than its usual form), fcc Pd (ferromagnetic in r²SCAN, unlike the real metal; the moments lower that metal by about 10 meV per Pd atom) and tetragonal In.", "Our list of phases has no other structure of this formula, so none was compared."], "values": {"formation_energy_eV_per_atom": -0.756, "energy_above_hull_meV_per_atom": 0, "cohesive_energy_eV_per_atom": 4.98, "band_gap_eV": 0.0, "states_at_fermi_level_per_eV_per_atom": 0.21, "unenhanced_sommerfeld_coefficient_mJ_per_K2_per_mol_of_atoms": 0.48, "density_g_per_cm3": 10.86, "volume_Å3_per_atom": 15.99, "magnetic_order": "none", "dimensions_of_bonding": 3, "is_polar": false, "nearest_neighbours_Å": {"Zr–Pd": 2.78, "Pd–Pd": 2.81, "Pd–In": 2.83}, "neighbours": {"Zr": "12 Pd (4 at 2.78, 4 at 2.83 and 4 at 2.86 Å) [cuboctahedron]", "Pd1": "4 In at 2.83 Å and 8 Pd at 2.85 Å [cuboctahedron]", "Pd2": "8 Pd (4 at 2.82 and 4 at 2.83 Å) and 4 Zr at 2.86 Å [cuboctahedron]", "Pd3": "8 Pd (4 at 2.81 and 4 at 2.82 Å) and 4 Zr at 2.83 Å [cuboctahedron]", "Pd4": "2 Zr at 2.78 Å, 8 Pd (2 at 2.81, 4 at 2.83 and 2 at 2.85 Å) and 2 In at 2.85 Å [cuboctahedron]", "In": "12 Pd (4 at 2.83 and 8 at 2.85 Å) [cuboctahedron]"}, "shortest_distances_of_other_pairs_Å": {"Zr–In": 3.96, "Zr–Zr": 4.0, "In–In": 4.0}, "lowest_mixture_of_other_formulas": [{"formula": "Zr3Pd12In", "space_group": "P4/mmm", "share_of_atoms": 0.667, "formation_energy_eV_per_atom": -0.78, "structure_is_from": "Alexandria"}, {"formula": "ZrPd6In", "space_group": "P4/mmm", "share_of_atoms": 0.333, "formation_energy_eV_per_atom": -0.705, "structure_is_from": "Alexandria"}], "energy_above_that_mixture_meV_per_atom": 0}, "structure": {"cell": {"a": 3.999, "c": 11.997}, "sites": [["Zr", "2g", 0, 0, 0.3301], ["Pd", "1c", 0.5, 0.5, 0], ["Pd", "2e", 0, 0.5, 0.5], ["Pd", "2h", 0.5, 0.5, 0.3343], ["Pd", "4i", 0, 0.5, 0.1697], ["In", "1a", 0, 0, 0]], "relaxed_in": "r²SCAN", "before_relaxation": {"source": "a calculated one from the Alexandria database", "space_group": "P4/mmm", "cell": {"a": 4.036, "c": 12.124}, "sites": [["Zr", "2g", 0, 0, 0.3312], ["Pd", "1c", 0.5, 0.5, 0], ["Pd", "2e", 0, 0.5, 0.5], ["Pd", "2h", 0.5, 0.5, 0.3347], ["Pd", "4i", 0, 0.5, 0.1701], ["In", "1a", 0, 0, 0]]}}, "notes_on_the_results": {"notes": ["The relaxed crystal is itself among the listed phases, one from Alexandria.", "No lower state came from starting with parallel spins."]}, "run_times": {"relaxation_and_ground_state": ["The learned potential PET-MAD, first guess at the structure, which DFT may not use (12 atoms): 14 s on 4 vCPUs (AMD EPYC).", "r²SCAN single point, 5 runs (12 atoms): from 6 s (243 k-points, light settings) to 16 s (243 k-points, spin-polarised, light settings) on 4 vCPUs, summing to 55 s.", "r²SCAN relaxation (12 atoms, 196 k-points, 6 steps): 7 s on 16 vCPUs (AMD EPYC).", "r²SCAN single point with band energies (12 atoms, 256 k-points, bands at 126 k-points): 14 s on 16 vCPUs (AMD EPYC).", "Together these used 10 vCPU-minutes."]}}